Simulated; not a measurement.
{"formula": "SrMoF6", "space_group": "P312", "property": "lattice thermal conductivity", "of": {"temperature_K": 600}, "method": {"name": "the phonons' Boltzmann equation with three-phonon, four-phonon and isotope scattering but none by spins, and wave-like tunnelling between branches, on forces from r²SCAN+U", "program": "The DFT code, phono3py 4.13 and FourPhonon 1.3, with our own scripts for the force constants", "known_error": "Our test against measurement left out runs that failed such a check."}, "notes": ["The crystal is taken as perfectly ordered, and any mixing of its elements on one kind of site, as in a solid solution, would usually lower the conductivity, and greatly if their masses differ widely.", "The forces are those of the ferromagnetic state that was calculated, at 0 K. Heat that the spins carry is left out, and so is their scattering of phonons. That scattering would lower the lattice's part, above all where the spins are disordered. In our test at 300 K, MnF₂, MnO and MnTe, and NiO and Fe₂O₃ with a U, came out at 0.7 to 1.4 times their measured conductivities, but Cr₂O₃ at 3.4 times.", "Wavevectors q are in the reciprocal axes of the conventional cell.", "The remaining notes are on the crystal's structure and ground state.", "The gap in r²SCAN+U may be too narrow, but a U on Mo or W can also open a gap in a crystal that is really a metal.", "r²SCAN+U can choose the wrong magnetic order, or give one to a crystal that really has none."], "caution": "Some of these results are doubtful; see the notes after them.", "structure": {"cell": {"a": 5.389, "c": 5.37}, "sites": [["Sr", "1a", 0, 0, 0], ["Mo", "1d", "1/3", "2/3", 0.5], ["F", "6l", 0.0452, 0.3754, 0.2775]], "relaxed_in": "r²SCAN+U (U = 2.7 eV on Mo)", "starting_structure": "a calculated one from the Alexandria database"}, "values": {"conductivity_W_per_m_K": null}, "ground_state": {"method": "r²SCAN+U", "program": "dft", "energy_above_hull_meV_per_atom": 8, "magnetic_order": "ferromagnetic", "kind_of_order_is_decided_in_this_method": false}, "notes_on_the_results": {"notes": ["Those differ slightly, which adds to the error of any difference between the runs, and can by itself fail a check.", "The conductivity isn't settled, since the fitted force constants miss the harmonic forces by 10.9%, where the limit is 5%. That is a failure of the fit, which in a magnet or a metal can come of the electrons changing their state as the atoms move.", "The fitted force constants miss the cubic forces by 37.6%, where the limit is 25%. That is a failure of the fit, which in a magnet or a metal can come of the electrons changing their state as the atoms move. In displacements as large as thermal motion's at 600 K the cubic forces are 35.5% of the harmonic ones, and we trust force constants of the lattice at rest only up to 30%. Its phonons' widths are on average 67.4% of their frequencies, counting none as over 100%, where we trust this perturbation theory only up to 8%. Without four-phonon scattering, whose calculated rates are unsure once they are so high, the mean width would be 38.7%. The solution itself came to 1.01 W/(m K), as a mean over directions. That and the figures below may be far off, and count as no values. In our tests, crystals that were too anharmonic mostly came out at 0.4 to 0.9 times their measured conductivities, but CuI at 4 times. The force constants were fitted to the forces in 170 randomly displaced supercells, with Born charges found by perturbation theory with PBEsol+U, on the crystal as relaxed in that, with a U of 4.38 eV on Mo.", "The conductivity is the same in every direction, to within 0.1%.", "The heat capacity is 2.36 MJ/(m³ K). In displacements as large as classical thermal motion's, the cubic forces are 35% of the harmonic ones. The strongest bonds set that figure, which says little of a loosely held atom. Over all the modes, most of which carry little heat, the phonons' widths are on average 67.4% of their frequencies, and would be 38.7% without four-phonon scattering. Four-phonon collisions make 58% of the scattering of those that carry the heat.", "Half of the heat is carried by phonons below 103 cm⁻¹, and nine tenths below 525, in a spectrum that reaches 645 and whose widest gap runs from 427 to 505. Half is carried by free paths of over 0.09 nm, in modes that hold 8.7% of the heat capacity. Half is carried by phonons that are faster than 2.3 km/s, and half by those that live longer than 0.05 ps. These medians follow whichever modes still carry the heat, so more scattering can raise them.", "By frequency, in steps of 100 cm⁻¹ from zero, the shares of the heat are 47, 24, 11, 6, 1 and 8%, with 2% above 600. By branch, counted from the lowest at each wavevector, the first 6 carry 9, 7, 3, 4, 13 and 17%, and the other 18 together 46%.", "These are the 8 modes with the largest shares of the heat on this mesh of 1,331 wavevectors, each with its number of equivalent wavevectors, its frequency, speed and lifetime, and their joint share: branch 2 at q = (1/11, 0, 1/11), ×12, 18 cm⁻¹, 3.1 km/s, 0.31 ps, 2.4%; branch 1 at q = (0, 0, 1/11), ×2, 12 cm⁻¹, 3.7 km/s, 0.80 ps, 1.6%; branch 2 at q = (1/11, 0, 0), ×6, 18 cm⁻¹, 2.3 km/s, 0.46 ps, 1.1%; branch 1 at q = (1/11, 0, 1/11), ×12, 8 cm⁻¹, 1.3 km/s, 0.51 ps, 0.7%; branch 1 at q = (2/11, −1/11, 1/11), ×6, 8 cm⁻¹, 2.5 km/s, 0.31 ps, 0.6%; branch 6 at q = (3/11, −1/11, 1/11), ×12, 91 cm⁻¹, 3.8 km/s, 0.06 ps, 0.5%; branch 5 at q = (3/11, 2/11, 5/11), ×12, 75 cm⁻¹, 3.8 km/s, 0.06 ps, 0.5%; branch 2 at q = (2/11, −1/11, 2/11), ×6, 25 cm⁻¹, 3.0 km/s, 0.17 ps, 0.5%. The modes nearest Γ also stand for the longer waves that the mesh misses, so their shares, and those of the lowest frequencies, depend on the mesh. The four-phonon rates are sampled at random, so the lifetime and share of a mode that is scattered mostly that way can be far off.", "It would be 12% higher without four-phonon scattering, the same with one isotope of each element, and the same by relaxation times, which treat every collision as resisting the flow. Tunnelling between modes gives 95% of it, or 0.96 W/(m K), which is left out of the shares of the heat above. In grains of 100 nm, whose walls scatter every phonon, it is 1.01 W/(m K), or 100% as much. That includes 0.96 W/(m K) of tunnelling, which was calculated again with the walls' scattering added to the modes' widths. Of the heat in those grains, tunnelling aside, half is carried below 103 cm⁻¹ and nine tenths below 525, and the lowest three branches carry 19%. Tunnelling isn't calculated again for the mean values without four-phonon scattering and with one isotope of each element, but is held at 0.96 W/(m K).", "By the fitted force constants, the lowest optical mode at Γ is 48 cm⁻¹, with 88% of its kinetic energy on F and 10% on Sr; and the lowest mode of the waves that double the cell, at M, is 13 cm⁻¹, with 49% of its kinetic energy on F, 38% on Sr and 13% on Mo. Under 40 cm⁻¹ the fit can be off by tens of cm⁻¹, and can hide a weak instability. A mode can be low because its atoms are heavy, so these shares needn't show which atom is held most loosely.", "At 600 K its phonons are strongly damped. Heat then also shifts their frequencies, which is left out, and can change the value by a third or more.", "Its harmonic spectrum, by frozen waves, leaves it unsettled whether any mode is imaginary. The lowest came out at 14i cm⁻¹ at M.", "The remaining notes are on the crystal's structure and ground state.", "The crystal lies 8 meV per atom above another structure of this formula, one built by analogy with a form of SrCrF₆, in space group C2/m.", "The magnetic order is undecided, since the lowest states are too close to rank with confidence.", "The gap depends on the order: in r²SCAN+U and on the same k-points, another state, with opposed spins and no net moment, has a gap that is 0.11 eV wider."]}, "run_times": {"this_property": ["Drawing of randomly displaced supercells: 1 s on 4 vCPUs (Intel Xeon).", "r²SCAN+U single point, 165 runs (spin-polarised): from 19 s (24 atoms, 18 k-points) to 3.2 min (40 atoms, 12 k-points) on 16 vCPUs, summing to 2.9 h.", "r²SCAN+U single point, 8 runs (24 atoms, spin-polarised): from 32 s (9 k-points) to 69 s (12 k-points) on 4 vCPUs (Intel Xeon), summing to 6.5 min.", "r²SCAN+U single point (40 atoms, 12 k-points, spin-polarised): 21 min on 16 vCPUs (Intel Xeon).", "PBEsol+U single point, 5 runs (8 atoms, spin-polarised): from 5 s (4×4×4 k-mesh, light settings) to 23 s (7×7×7 k-mesh) on 4 vCPUs (Intel Xeon), summing to 53 s.", "PBEsol+U search for the lowest filling of the orbitals, 2 runs (8 atoms, 3×3×3 k-mesh, spin-polarised, light settings): 4 to 25 s each on 4 vCPUs (Intel Xeon).", "PBEsol+U relaxation (8 atoms, 81 k-points, spin-polarised, 7 steps): 9 s on 4 vCPUs (AMD EPYC).", "PBEsol+U single point with band energies, 2 runs (8 atoms, 7×7×7 k-mesh, spin-polarised): 15 s (bands at 15 k-points) and 23 s (bands at 67 k-points) on 4 vCPUs (Intel Xeon).", "PBEsol+U DFPT permittivity and Born charges with their ground state (8 atoms, 5×5×5 k-mesh, further k-points of its own for the field's response, spin-polarised): 15 s on 16 vCPUs (Intel Xeon).", "phono3py and FourPhonon, phonon Boltzmann transport with three-phonon scattering and randomly sampled four-phonon processes, after a fit of force constants to given forces (8 atoms, 1,331 three-phonon q-points): 4.9 min on 16 vCPUs (Intel Xeon).", "Together these used 54 vCPU-hours."]}}